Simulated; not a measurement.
{"title": "A matched pair for the selective deposition of Ru: Ru(EtCp)₂, with aniline as the inhibitor, on Ru(10-10) and on SiOCH", "precursor": "Ru(EtCp)₂ [bis(ethylcyclopentadienyl)ruthenium]", "inhibitor": "aniline", "series": ["Selective deposition: Ru(EtCp)₂ [bis(ethylcyclopentadienyl)ruthenium], after aniline, on two surfaces. The first is each member in turn, and the second is methylated amorphous SiO₂ (a model of SiOCH), with 2.8 Si–CH₃ and 1.4 OH per nm²"], "method": "Plane-wave PAW DFT, on periodic slabs. Learned potentials quenched any glass and proposed the poses and paths, and r²SCAN+rVV10 refined the lowest, so it gives the structures, bond lengths and charges. The other functionals' energies are single points on those structures, with hybrids only where the slab has a gap. A lower pose or path may exist, and only a few sorts of first reaction were searched. On a layer those were up to three sorts at what is left of the surface, and one attack on the inhibitor.", "known_errors": "Such calculations failed our test of whether they predict a measured selectivity. A kinetic rule, which we fixed beforehand, turned their energies into a call of growth on one surface, on the other, or with no selectivity. It was right for 22 of 50 published cases (44%), where always saying “no selectivity” is right for 25. Of the 25 selective cases it got 6 and had 3 backwards, and it called 9 of the other 25 selective. Where all the functionals agreed it was right for 19 of 38. On 24 further cases it got 11, as does that same guess. This tests the slabs, the energies and that rule together, and says nothing of any one energy's accuracy. The simpler comparisons of rates that are given here weren't tested themselves, and neither they nor the methods' agreement should be read as a forecast of whether or where a film grows. Each surface is one small, ideal patch, which is taken to stay as it is. A rate is that of the most reactive site that was found, however scarce, so a face with few such sites can seem as reactive as one with many. Steps, grain boundaries, dirt, later reactions, the precursor's decomposition in the gas and the growth of nuclei are left out, so a ratio of first steps' rates isn't a film's selectivity. This method's transition states missed our check against measurements: r²SCAN+rVV10 put 18 of 19, mostly of small molecules on silicon and metals, lower against the gas than experiments do, and was off by 0.38 eV on average (76% of their mean size, or 3.7 decades in a rate at 250 °C), and rev-vdW-DF2 by 0.30 eV (59%). A second check judged r²SCAN+rVV10's mean errors by pass marks that we fixed beforehand. Its measurements are mostly of small molecules, and its desorptions mostly of weakly bound ones, near 200 K. The 55 free-energy barriers to desorption from metals were 22% off, mostly too high, which passes, but is no better than guessing one value for all (rev-vdW-DF2 was 30% off, mostly too low, and misses). Without Au and Ag r²SCAN+rVV10's error is 32%, which would miss. The 31 on bare oxides and graphite were 18% off, which passes (rev-vdW-DF2 was 29% off, and misses). The 20 prefactors of desorption were 1.5 decades off, mostly too high, which only just passes, but is no better than guessing one value for all. The 16 free-energy barriers to a first reaction on metals were 26% off, mostly too low, which misses (rev-vdW-DF2 was 26% off, mostly too low, and misses). The 14 free-energy barriers to a layer's decomposition on metals were 51% off, mostly too high, which misses, and is no better than guessing one value for all (rev-vdW-DF2 was 50% off, and misses). The worst was four times too high, in a perfect layer that left its fragments no free site, and 3 more layers gave no value. The 10 chances that a precursor reacts at a collision were 4.2 decades off, too high in 8, which misses, and is no better than guessing one value for all (rev-vdW-DF2 was 4.0 decades off, too high in 8, and misses). About half of those references are our estimates from the dose that saturates a face, whereas the calculation is for its best site. The 12 chances that H₂ or CH₄ reacts at a collision with a metal were 1.6 decades off, too high in 12, which passes (rev-vdW-DF2 was 1.0 decades off, too high in 10, and passes). The 43 full layers' densities were 27% off, which misses. On metals the outcome was right for 42 of 43 molecules that react on heating, and 18 of 27 that leave whole, which misses. Another 5 of its slowest cases hadn't ended. No rate was checked for a precursor of Mo, Ru or Hf, on a native oxide, or for any precursor on a layer. The SiOCH slab may not be in its lowest form. ", "definitions": "Energies are electronic ones, in eV, with no zero-point term. A binding energy, a top and a reaction energy count from the surface and the molecule apart, and are negative where they lie lower. A reaction's top is its highest saddle, or what stands in for one, and its products may lie higher still. Its barrier is that top above the whole molecule's bound state, as it's given. No barrier was searched between that state and the gas or a path's start, so the desorption barrier is taken as the binding's size. A reaction's values are those of the site where its path was followed, and its product may lie lower at another. A table of the fastest reaction's rates takes each method's own fastest at each temperature. But on a layer each reaction's way in from the gas was followed too, and gives the top where it's the harder step. A star marks what is bound to the surface, and ·H a molecule or ligand that has taken up a hydrogen.", "rates": {"about": "Rates are by transition-state theory, from each named method's energies on r²SCAN+rVV10's structures, with a value for each temperature. The spread is the range of the methods' logarithms. rev-vdW-DF2 and optB88-vdW are close kin, so their agreement shows little. Gases are ideal, with their translation, rigid rotation, symmetry number and spin. Calculated vibrations are r²SCAN+rVV10's harmonic ones, of the whole molecule and of the surface's light atoms that it engages. A small imaginary one counts as real, and any under 50 cm⁻¹ is raised to that. Estimated vibrations come from a rule of ours, which turns a gas's rigid motions into soft vibrations and is fitted to calculated ones, so their prefactors are only typical ones. On 919 calculated states, most of them outside that fit, it misses the free energy's thermal part by 12% on average (about 13-fold in a rate at 280 °C), and by far more with bulky ligands, so it's shifted to match a like calculated state where there is one. For a bulky precursor that is bonded or reacting on an insulator's layer, that shift instead comes from fits of ours to how tightly its structure is held, made on about 4,000 calculated states. With each face left out in turn, they miss those states' thermal part by 5% on average (about threefold in a rate at 250 °C). They're less sure in the most crowded states, and at a top that is no saddle. On a conductor's layer the same fits are used, and are less sure, since they were made on insulators. They're corrected there by half of their mean miss on the clean face, for that precursor or else for others. Every site is taken to cover 0.2 nm², to match the calculated one, to ignore its neighbours and to trap each molecule that strikes it while it's empty. Desorption follows from that by detailed balance. “At once” marks a constant over kT/h, about 10¹³ s⁻¹, where this theory fails and no spread is given. A reaction's rate is how fast an unreacted site is converted for good, if that were its only reaction. A product can fall back until its by-product leaves, or until a further step uses it up, which is assumed to take a second. Only the time that a site spends unreacted is counted, so a rate can exceed that step's. An H atom that splits off an arriving molecule on a metal is assumed not to return. The rate includes the wait for a molecule, so it can't exceed the collisions, and methods that all reach that limit may still differ on the barrier. Tunnelling, other conformers and a weakly bound molecule's free gliding are left out, so the spread isn't the whole error. These are single steps on an ideal face, and not rates of growth.", "celsius": [150, 250, 350], "pressures_Pa": {"precursor": 10, "inhibitor": 100}}, "surfaces": {"Ru(10-10)": {"is": "bare Ru(10-10)", "note": "In r²SCAN+rVV10 this slab is slightly lower with weak magnetic moments, which are probably an artefact of the functional.", "work_function_eV": {"r²SCAN+rVV10": 4.86}}, "SiOCH": {"is": "methylated amorphous SiO₂ (a model of SiOCH), with 2.8 Si–CH₃ and 1.4 OH per nm²", "note": "This is one patch of 1.5 nm² of one glass, whose sites differ from each other and from other patches'. It has strained small rings, and hollows about 5 Å deep. Its methyls are all on top, where a real low-k film also has them inside, and often pores.", "slab's_band_edges_from_the_vacuum_eV": {"r²SCAN+rVV10": {"highest_filled": -7.73, "lowest_empty": -1.43}, "HSE06-D3(BJ)": {"highest_filled": -8.57, "lowest_empty": -1.24}}}}, "precursor_on_the_clean_surfaces": {"Ru(10-10)": {"cell": "0.92 nm², 64 atoms before the gas, 3×3 k-points and 510 eV", "doubts": ["Some of these results are doubtful; see the notes after them."], "whole_molecule": {"held_by": "5 bonds between its Ru and the face's Ru and 11 bonds between its C and the face's Ru", "shortest_distances_Å": {"its Ru to the face's Ru": 2.39, "its C to the face's Ru": 2.18}, "its_most_stretched_bond": "Ru–C, by 82%", "bader_charge_of_the_bound_molecule_e": -0.84, "binding_energy_eV": {"r²SCAN+rVV10": -3.8, "rev-vdW-DF2": -3.55, "optB88-vdW": -3.43, "spread": "0.37 eV (10%)"}, "vibrations": "calculated", "desorption": {"log10_prefactor_per_second_at_250_C": 17.8, "log10_rate_constant_per_second": {"r²SCAN+rVV10": [-29.3, -20.2, -14.2], "rev-vdW-DF2": [-26.3, -17.8, -12.1], "optB88-vdW": [-24.8, -16.6, -11.1], "spread": [4.5, 3.6, 3.1]}}}, "fastest_reaction_by_r²SCAN+rVV10_at_250_C": {"equation": "Ru(EtCp)₂ → C₁₄H₁₇Ru* + H*, by C–H scission", "doubts": ["Some of these results are doubtful; see the notes after them."], "sort": "scission of one of its C–H bonds", "lengths_at_its_top_Å": {"C–H, parting": 1.52}, "bader_charge_of_the_gas's_atoms_at_its_end_e": -1.18, "barrier_eV": {"r²SCAN+rVV10": 0.31, "rev-vdW-DF2": 0.28, "optB88-vdW": 0.28, "spread": "0.03 eV (10%)"}, "reaction_energy_eV": {"r²SCAN+rVV10": -4.17, "rev-vdW-DF2": -3.9, "optB88-vdW": -3.75, "spread": "0.42 eV (10%)"}, "vibrations": "calculated", "log10_prefactor_per_second_at_250_C": 13.2, "notes_on_the_results": {"doubts": ["On its path the molecule comes near its periodic image, so the values include that contact."]}}, "log10_rate_of_the_fastest_reaction_per_site_per_second": {"r²SCAN+rVV10": [4.2, 4.1, 4.1], "rev-vdW-DF2": [4.2, 4.1, 4.1], "optB88-vdW": [4.2, 4.1, 4.1], "spread": [0.0, 0.0, 0.0]}, "other_reactions": [{"equation": "Ru(EtCp)₂ → Ru(EtCp)* + EtCp*", "doubts": ["Some of these results are doubtful; see the notes after them."], "r²SCAN+rVV10": {"reaction_energy_eV": -3.98}, "notes_on_the_results": {"doubts": ["At 250 °C its product mostly falls back.", "One of its bonds parts where no saddle was located, so its saddle is that of another stage.", "Its saddle is very loose, or another motion's.", "On its path the molecule comes near its periodic image, so the values include that contact.", "Its reaction energy is that of a lower form of the product, to which no way was calculated."]}}], "notes_on_the_results": {"doubts": ["The bound molecule comes within 1.9 Å of its periodic image, so its energy includes that contact.", "The bound molecule has a bond far longer than in the gas (Ru–C, by 82%), so it's only loosely called whole. Its binding, and the barriers that count from it, are those of a molecule that has already opened or partly come apart.", "The program warned of the electronic state or energy of the bound molecule (uncompensated moments)."]}}, "SiOCH": {"cell": "1.45 nm², 109 atoms before the gas, 1×1 k-points and 540 eV", "whole_molecule": {"held_by": "no bond or hydrogen bond, going by distances", "shortest_distances_Å": {"its C to the face's H": 2.1}, "bader_charge_of_the_bound_molecule_e": 0.03, "binding_energy_eV": {"r²SCAN+rVV10": -0.84, "rev-vdW-DF2": -0.77, "optB88-vdW": -1.1, "HSE06-D3(BJ)": -0.97, "ωB97M-V": -0.9, "spread": "0.33 eV (39%)"}, "vibrations": "calculated", "desorption": {"log10_prefactor_per_second_at_250_C": 17.3, "log10_rate_constant_per_second": {"r²SCAN+rVV10": [8.6, 10.3, 11.4], "rev-vdW-DF2": [9.3, 10.9, 11.9], "optB88-vdW": [5.5, 7.8, 9.3], "HSE06-D3(BJ)": [7.0, 9.0, 10.3], "ωB97M-V": [7.8, 9.6, 10.8], "spread": [3.8, 3.1, 2.6]}}}, "fastest_reaction_by_r²SCAN+rVV10_at_250_C": {"equation": "O–H* + Ru(EtCp)₂ → O–Ru(EtCp)* + EtCpH", "doubts": ["Some of these results are doubtful; see the notes after them."], "sort": "exchange of its EtCp with the face's O–H", "lengths_at_its_top_Å": {"O–H, parting": 1.24, "H–C, forming": 1.35, "Ru–O, forming": 2.17}, "barrier_eV": {"r²SCAN+rVV10": 2.02, "rev-vdW-DF2": 1.98, "optB88-vdW": 1.91, "HSE06-D3(BJ)": 2.21, "ωB97M-V": 2.35, "spread": "0.44 eV (22%)"}, "reaction_energy_with_the_by_product_in_the_gas_eV": {"r²SCAN+rVV10": 1.98, "rev-vdW-DF2": 1.89, "optB88-vdW": 1.57, "HSE06-D3(BJ)": 1.96, "ωB97M-V": 2.02, "spread": "0.45 eV (23%)"}, "desorption_barrier_of_the_by_product_eV": {"r²SCAN+rVV10": 1.73, "rev-vdW-DF2": 1.62, "optB88-vdW": 1.71, "HSE06-D3(BJ)": 1.57, "ωB97M-V": 1.57, "spread": "0.16 eV (9%)"}, "vibrations": "calculated", "log10_prefactor_per_second_at_250_C": 12.2, "notes_on_the_results": {"doubts": ["A stretch of its way has no located saddle, and a higher one may lie there."]}}, "log10_rate_of_the_fastest_reaction_per_site_per_second": {"r²SCAN+rVV10": [-18.6, -14.5, -11.5], "rev-vdW-DF2": [-17.8, -13.6, -10.9], "optB88-vdW": [-13.9, -10.6, -8.3], "HSE06-D3(BJ)": [-18.7, -14.3, -11.4], "ωB97M-V": [-19.5, -15.1, -12.5], "spread": [5.6, 4.5, 4.2]}}}, "inhibitor_on_the_clean_surfaces": {"Ru(10-10)": {"cell": "0.92 nm², 64 atoms before the gas, 3×3 k-points and 510 eV", "whole_molecule": {"held_by": "6 bonds between its C and the face's Ru and 1 bond between its N and the face's Ru", "shortest_distances_Å": {"its C to the face's Ru": 2.14, "its N to the face's Ru": 2.16}, "its_most_stretched_bond": "C–C, by 6%", "bader_charge_of_the_bound_molecule_e": -0.43, "binding_energy_eV": {"r²SCAN+rVV10": -3.16, "rev-vdW-DF2": -2.88, "optB88-vdW": -2.62, "spread": "0.54 eV (17%)"}, "vibrations": "calculated", "desorption": {"log10_prefactor_per_second_at_250_C": 19.3, "log10_rate_constant_per_second": {"r²SCAN+rVV10": [-18.2, -11.0, -6.2], "rev-vdW-DF2": [-14.9, -8.3, -3.9], "optB88-vdW": [-11.8, -5.8, -1.8], "spread": [6.4, 5.2, 4.4]}}}, "fastest_reaction_by_r²SCAN+rVV10_at_250_C": {"equation": "aniline → C₆H₆N* + H*, by C–H scission", "sort": "scission of one of its C–H bonds", "lengths_at_its_top_Å": {"C–H, parting": 1.51}, "bader_charge_of_the_gas's_atoms_at_its_end_e": -0.89, "barrier_eV": {"r²SCAN+rVV10": 0.29, "rev-vdW-DF2": 0.27, "optB88-vdW": 0.36, "spread": "0.09 eV (31%)"}, "top_eV": {"r²SCAN+rVV10": -2.87, "rev-vdW-DF2": -2.6, "optB88-vdW": -2.25, "spread": "0.62 eV (22%)"}, "vibrations": "calculated", "log10_prefactor_per_second_at_250_C": 13.1}, "log10_rate_of_the_fastest_reaction_per_site_per_second": {"r²SCAN+rVV10": [5.4, 5.4, 5.3], "rev-vdW-DF2": [5.4, 5.4, 5.3], "optB88-vdW": [5.4, 5.4, 5.3], "spread": [0.0, 0.0, 0.0]}, "other_reactions": [{"equation": "aniline → NHPh* + H*, by N–H scission", "doubts": ["Some of these results are doubtful; see the notes after them."], "notes_on_the_results": {"doubts": ["Its reaction energy is that of a lower form of the product, to which no way was calculated."]}}]}, "SiOCH": {"cell": "1.45 nm², 109 atoms before the gas, 1×1 k-points and 540 eV", "whole_molecule": {"held_by": "1 hydrogen bond between its N and the face's H and 1 hydrogen bond between its H and the face's O", "shortest_distances_Å": {"its N to the face's H": 1.87, "its H to the face's O": 2.24}, "bader_charge_of_the_bound_molecule_e": 0.06, "binding_energy_eV": {"r²SCAN+rVV10": -0.93, "rev-vdW-DF2": -0.91, "optB88-vdW": -1.13, "HSE06-D3(BJ)": -1.05, "ωB97M-V": -0.98, "spread": "0.22 eV (24%)"}, "vibrations": "calculated", "desorption": {"log10_prefactor_per_second_at_250_C": 17.6, "log10_rate_constant_per_second": {"r²SCAN+rVV10": [7.8, 9.7, 10.9], "rev-vdW-DF2": [8.1, 9.9, 11.1], "optB88-vdW": [5.4, 7.8, 9.3], "HSE06-D3(BJ)": [6.3, 8.5, 9.9], "ωB97M-V": [7.2, 9.2, 10.5], "spread": [2.7, 2.1, 1.8]}}}, "fastest_reaction_by_r²SCAN+rVV10_at_250_C": {"equation": "aniline → NHPh* + H*, by N–H scission, opening one of the face's Si–O bonds", "doubts": ["Some of these results are doubtful; see the notes after them."], "sort": "scission of its N–H bond", "lengths_at_its_top_Å": {"N–H, parting": 1.48, "O–Si, parting": 1.95, "H–O, forming": 1.08, "N–Si, forming": 1.84}, "bader_charge_of_the_gas's_atoms_at_its_end_e": -0.11, "barrier_eV": {"r²SCAN+rVV10": 1.51, "rev-vdW-DF2": 1.56, "optB88-vdW": 1.6, "HSE06-D3(BJ)": 1.48, "ωB97M-V": 1.52, "spread": "0.12 eV (8%)"}, "top_eV": {"r²SCAN+rVV10": 0.58, "rev-vdW-DF2": 0.65, "optB88-vdW": 0.48, "HSE06-D3(BJ)": 0.43, "ωB97M-V": 0.53, "spread": "0.22 eV (38%)"}, "vibrations": "calculated", "log10_prefactor_per_second_at_250_C": 12.2, "notes_on_the_results": {"doubts": ["By r²SCAN+rVV10 at 250 °C its product mostly falls back, so its rate rests on the assumed further step, and would be higher if that is quicker."]}}, "log10_rate_of_the_fastest_reaction_per_site_per_second": {"r²SCAN+rVV10": [-7.3, -8.1, -7.2], "rev-vdW-DF2": [-9.6, -8.7, -7.4], "optB88-vdW": [-7.5, -7.0, -5.9], "HSE06-D3(BJ)": [-6.1, -7.3, -6.7], "ωB97M-V": [-6.7, -7.5, -7.1], "spread": [3.5, 1.7, 1.5]}, "other_reactions": [{"equation": "OH* + aniline → NHPh* + H₂O", "r²SCAN+rVV10": {"reaction_energy_with_the_by_product_in_the_gas_eV": 0.24}}]}}, "inhibitor_layers": {"Ru(10-10)": {"form": "a layer of C₆H₆N from aniline, held by C–Ru and N–Ru bonds (aniline → C₆H₆N* + ½ H₂)", "molecules_in_the_cell": 3, "molecules_per_nm2": 3.3, "height_Å": 3.7, "bonds_to_the_face": {"N–Ru": {"for_each_molecule": 1.3, "mean_Å": 2.07}, "C–Ru": {"for_each_molecule": 4.0, "mean_Å": 2.23}}, "share_of_the_face_hidden_from_above": 0.98, "widest_opening_from_above_Å": 0.4, "widest_opening_with_one_missing_Å": 3.5, "energy_of_adding_the_first_eV": {"r²SCAN+rVV10": -3.13, "rev-vdW-DF2": -2.96, "optB88-vdW": -2.72, "spread": "0.41 eV (13%)"}}, "SiOCH": {"form": "a layer of C₆H₆N and H from aniline, held by N–Si bonds, in which each molecule has opened one of the face's own bonds (aniline → C₆H₆N* + H*)", "doubts": ["Some of these results are doubtful; see the notes after them."], "height_Å": 5.3, "bonds_to_the_face": {"N–Si": {"for_each_molecule": 1.0, "mean_Å": 1.73}}, "hydrogen_bonds": {"the face's O–H to its N": {"for_each_molecule": 0.2, "mean_Å": 1.81}}, "share_of_the_face_hidden_from_above": 0.88, "widest_opening_from_above_Å": 2.2, "widest_opening_with_one_missing_Å": 3.1, "face's_protons_left_in_the_cell": {"O–H": 8}, "energy_of_adding_the_first_eV": {"r²SCAN+rVV10": -0.95, "rev-vdW-DF2": -0.88, "optB88-vdW": -1.04, "HSE06-D3(BJ)": -1.04, "ωB97M-V": -0.98, "spread": "0.16 eV (17%)"}, "notes_on_the_results": {"doubts": ["By r²SCAN+rVV10 this form wouldn't be taken up in 100 s at 100 Pa and then stay for a second, between 100 and 300 °C, so the layer may not form.", "Its first molecule's energy is -0.95 eV in r²SCAN+rVV10, where the separate calculation of its reactions on the clean face gave -0.54, at another site or in another pose or cell.", "The layer with a hole lies 0.5 eV above the best packing of as many molecules, and one of its face's atoms is 3.3 Å from its place on the clean face. So the hole may be more reactive than a site that was never filled."]}}}, "precursor_on_a_full_layer": {"Ru(10-10)": {"cell": "0.92 nm², with 103 atoms in the slab and its layer, 3×3 k-points and a cutoff of 510 eV", "doubts": ["Some of these results are doubtful; see the notes after them."], "whole_molecule": {"held_by": "no bond or hydrogen bond, going by distances", "shortest_distances_Å": {"its H to an inhibitor's C": 2.43}, "height_of_its_Ru_above_the_undisturbed_layer's_highest_heavy_atom_Å": 1.6, "bader_charge_of_the_bound_molecule_e": -0.02, "binding_energy_eV": {"r²SCAN+rVV10": -1.04, "rev-vdW-DF2": -0.91, "optB88-vdW": -1.27, "spread": "0.36 eV (35%)"}, "vibrations": "estimated", "desorption": {"log10_prefactor_per_second_at_250_C": 18.2, "log10_rate_constant_per_second": {"r²SCAN+rVV10": [7.1, 9.3, 10.7], "rev-vdW-DF2": [8.7, 10.5, 11.7], "optB88-vdW": [4.4, 7.1, 8.8], "spread": [4.3, 3.4, 2.9]}}}, "fastest_reaction_by_r²SCAN+rVV10_at_250_C": {"equation": "Ru(EtCp)₂ → C₁₄H₁₇Ru* + H*, by C–H scission", "doubts": ["Some of these results are doubtful; see the notes after them."], "sort": "scission of one of its C–H bonds", "lengths_at_its_top_Å": {"C–H, parting": 1.53}, "barrier_eV": {"r²SCAN+rVV10": 2.36, "rev-vdW-DF2": 2.25, "optB88-vdW": 2.17, "spread": "0.19 eV (8%)"}, "reaction_energy_eV": {"r²SCAN+rVV10": 0.95, "rev-vdW-DF2": 0.99, "optB88-vdW": 0.53, "spread": "0.46 eV (48%)"}, "vibrations": "estimated", "log10_prefactor_per_second_at_250_C": 13.0, "notes_on_the_results": {"doubts": ["By r²SCAN+rVV10 at 250 °C its H could return within a second, so its rate holds only if that H is carried off.", "The search moved inhibitors by up to 2.1 Å across the face, and the energies include that. No barrier to those moves was calculated, so the layer may block more than this shows."]}}, "log10_rate_of_the_fastest_reaction_per_site_per_second": {"r²SCAN+rVV10": [-14.6, -12.1, -10.3], "rev-vdW-DF2": [-14.8, -12.2, -10.4], "optB88-vdW": [-9.8, -8.0, -6.9], "spread": [5.0, 4.2, 3.5]}, "other_reactions": [{"equation": "[C₆H₅N]H* + Ru(EtCp)₂ → [C₆H₅N]Ru(EtCp)* + EtCpH, where the inhibitor's group is in square brackets", "doubts": ["Some of these results are doubtful; see the notes after them."], "r²SCAN+rVV10": {"reaction_energy_with_the_by_product_in_the_gas_eV": 1.56}, "notes_on_the_results": {"doubts": ["Its saddle wasn't followed down to the reactants and the products."]}}], "notes_on_the_results": {"doubts": ["The bound precursor comes within 2.6 Å of its periodic image, so its energy includes that contact."]}}, "SiOCH": "It wasn't calculated, since this layer isn't shown to stay at any of these temperatures, by any of the methods."}, "precursor_on_a_layer_with_one_molecule_missing": {"Ru(10-10)": {"cell": "0.92 nm², with 90 atoms in the slab and its layer, 3×3 k-points and a cutoff of 510 eV", "doubts": ["Some of these results are doubtful; see the notes after them."], "not_searched": ["No further reaction was searched, since in the learned potential the precursor reacts freely with the face itself."], "whole_molecule": {"held_by": "no bond or hydrogen bond, going by distances", "shortest_distances_Å": {"its H to the face's Ru": 2.41}, "height_of_its_Ru_above_the_undisturbed_layer's_highest_heavy_atom_Å": 2.6, "bader_charge_of_the_bound_molecule_e": -0.01, "binding_energy_eV": {"r²SCAN+rVV10": -1.37, "rev-vdW-DF2": -1.11, "optB88-vdW": -1.42, "spread": "0.31 eV (23%)"}, "vibrations": "estimated", "desorption": {"log10_prefactor_per_second_at_250_C": 18.2, "log10_rate_constant_per_second": {"r²SCAN+rVV10": [3.2, 6.1, 8.0], "rev-vdW-DF2": [6.3, 8.6, 10.1], "optB88-vdW": [2.6, 5.6, 7.6], "spread": [3.7, 3.0, 2.5]}}}, "fastest_reaction_by_r²SCAN+rVV10_at_250_C": {"equation": "Ru(EtCp)₂ → C₁₄H₁₇Ru* + H*, by C–H scission", "doubts": ["Some of these results are doubtful; see the notes after them."], "sort": "scission of one of its C–H bonds", "lengths_at_its_top_Å": {"C–H, parting": 1.51}, "barrier_eV": {"r²SCAN+rVV10": 0.43, "rev-vdW-DF2": 0.5, "optB88-vdW": 0.67, "spread": "0.24 eV (56%)"}, "top_eV": {"r²SCAN+rVV10": -0.95, "rev-vdW-DF2": -0.62, "optB88-vdW": -0.76, "spread": "0.33 eV (35%)"}, "reaction_energy_eV": {"r²SCAN+rVV10": -1.54, "rev-vdW-DF2": -1.18, "optB88-vdW": -1.32, "spread": "0.36 eV (23%)"}, "vibrations": "estimated", "log10_prefactor_per_second_at_250_C": 13.0, "notes_on_the_results": {"doubts": ["By r²SCAN+rVV10 at 250 °C its H could return within a second, so its rate holds only if that H is carried off."]}}, "log10_rate_of_the_fastest_reaction_per_site_per_second": {"r²SCAN+rVV10": [4.2, 4.1, 4.1], "rev-vdW-DF2": [4.2, 4.1, 4.0], "optB88-vdW": [4.2, 4.1, 4.1], "spread": [0.0, 0.0, 0.1]}, "notes_on_the_results": {"doubts": ["The bound precursor comes within 2.7 Å of its periodic image, so its energy includes that contact."]}}, "SiOCH": "It wasn't calculated, since this layer isn't shown to stay at any of these temperatures, by any of the methods."}, "comparison": {"about": "These are calculated steps on ideal slabs, and no forecast of whether or where a film grows, even where the methods agree. A rule that we built on such steps called 22 of 50 published cases of selective deposition rightly (44%), where always saying “no selectivity” gets 25. What follows comes from the same states as the rates above. The precursor's uptake is how often an empty site gains it for at least a second. Where the bound molecule stays that long, every collision is assumed to count, less any that a calculated saddle before that state turns back. Otherwise it's the collisions times the chance of its likeliest reaction that leaves its central atom there. It has a range where a product can fall back or carry that atom off, or where the whole molecule, if it ignored its neighbours, would fill most sites but leaves within a second, as the further step that uses that state up takes a second or no time. Where r²SCAN+rVV10 has a by-product leave within that second, its calculated exit is the further step, and gives no range. By our own criterion the inhibitor stays where a lone molecule takes the layer's form within 100 s at 100 Pa, and then can't return to the gas within a second. A form that loses an H to a metal, or an acidic one to a bare metallic nitride's N or a metal's adsorbed O (whose hop to the metal is assumed), stays instead unless it's over 0.2 eV uphill in free energy, with that H adsorbed or gone as H₂ at 0.1 Pa, and always where we lack the H's energy. The layer is then taken to be complete, unless heat removes one of its molecules, or takes one over the top of a scission on a metal (other than a β hydrogen's), within a second, which may only thin it, and the precursor then has no rate. Nor has it where a form that wouldn't last crosses such a top, or loses one of two fragments other than H, sooner than it returns to the gas. Otherwise, where no form stays the surface is taken to be clean, though a few molecules may still break there, and where only another form does, whose layer wasn't calculated, the precursor has no rate. A layer is full by our own cut-off on what a further molecule gains, and a missing molecule's site is as it was before the inhibitor came. Further bonds, cross-links and reactions of a molecule's leftover ligands are left out, and only a few sorts of loss were searched. A form that has given off a by-product is assumed not to return, though on a hydroxylated oxide it might, by taking a neighbouring OH's proton.", "the_inhibitor's_fate": {"Ru(10-10)": {"note": "These leave out its decomposition, which has no calculated rate.", "r²SCAN+rVV10": ["stays unless it decomposes", "stays unless it decomposes", "stays unless it decomposes"], "rev-vdW-DF2": ["stays unless it decomposes", "stays unless it decomposes", "stays unless it decomposes"], "optB88-vdW": ["stays unless it decomposes", "stays unless it decomposes", "stays unless it decomposes"]}, "SiOCH": {"r²SCAN+rVV10": ["doesn't stay by the paths that were found", "doesn't stay by the paths that were found", "doesn't stay"], "rev-vdW-DF2": ["doesn't stay by the paths that were found", "doesn't stay by the paths that were found", "doesn't stay"], "optB88-vdW": ["doesn't stay by the paths that were found", "doesn't stay by the paths that were found", "doesn't stay"], "HSE06-D3(BJ)": ["doesn't stay by the paths that were found", "doesn't stay by the paths that were found", "doesn't stay"], "ωB97M-V": ["doesn't stay by the paths that were found", "doesn't stay by the paths that were found", "doesn't stay"]}}, "log10_of_the_precursor's_uptake_on_Ru(10-10)_over_that_on_SiOCH": {"without the inhibitor": {"r²SCAN+rVV10": ["18.8 to 22.8", 18.6, 15.6], "rev-vdW-DF2": ["19.1 to 22.0", 17.8, 15.0], "optB88-vdW": ["14.4 to 18.1", 14.7, 12.4], "spread": [4.7, 3.9, 3.2]}}, "at_250_C": {"the inhibitor": "By r²SCAN+rVV10, on Ru(10-10) the inhibitor stays unless it decomposes, and on SiOCH it doesn't stay by the paths that were found. On Ru(10-10) the layer's form comes from scission of its N–H bond, but a lone molecule mostly reacts by scission of one of its C–H bonds, from which no way to that form was calculated. On Ru(10-10) no rate is given for the layer's loss by heat or H₂. ", "without the inhibitor": "By r²SCAN+rVV10, on Ru(10-10) the precursor binds by 3.8 eV and stays, and is assumed to be taken up at every collision, which is an upper limit, as any barrier on its way in is left out. On Ru(10-10) its bound state already has a bond far longer than in the gas, and so is partly reacted. On SiOCH the precursor is taken up by reacting (O–H* + Ru(EtCp)₂ → O–Ru(EtCp)* + EtCpH), at under 10^-10 s⁻¹. On SiOCH part of that reaction's way has no calculated top, so the rate may be too high. Its calculated uptake is at least tenfold faster on Ru(10-10) by all 3 methods."}}, "run_times": {"about": "Measured hours of all the calculations that this pair draws on, most of which other records share. A card is a GPU.", "programs": ["dft", "dft", "PET-MAD-S 1.6.0", "simple-dftd3 1.7"], "r²SCAN+rVV10": {"core_hours": 2443.97, "card_hours": 0.04}, "rev-vdW-DF2": {"core_hours": 101.36}, "optB88-vdW": {"core_hours": 97.28}, "HSE06-D3(BJ)": {"core_hours": 0.24, "card_hours": 0.1}, "ωB97M-V": {"core_hours": 0.56, "card_hours": 0.22}, "searches, and other runs": {"core_hours": 385.56, "card_hours": 0.22}}}